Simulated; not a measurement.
{"formula": "Sc2MgPd", "space_group": "P4/mmm", "property": "Bader charges", "method": {"name": "r²SCAN, with Bader's analysis of the density", "program": "our DFT code", "known_error": "In our tests on over 100 crystals, our DFT code's and VASP's mean charges of an element differed by 0.01 e in the median, and by about 0.3 e at most, in perchlorates, where our DFT code's match a calculation with all the electrons."}, "notes": ["A Bader charge is not an oxidation state: in a salt it's usually smaller, and in an alloy it also counts how the atoms share the space.", "Our own script averages the atoms' charges, and gives any maximum of the density on a bond between two like atoms of a non-metal or metalloid to those atoms.", "Electrons between the atoms, as in an electride, count as an atom's unless the density has a maximum there."], "structure": {"cell": {"a": 4.727, "c": 3.539}, "sites": [["Sc", "2e", 0, 0.5, 0.5], ["Mg", "1a", 0, 0, 0], ["Pd", "1c", 0.5, 0.5, 0]], "relaxed_in": "r²SCAN", "starting_structure": "a calculated one from the Alexandria database"}, "values": {"mean_charges_e": {"Sc": 1.31, "Mg": 1.1, "Pd": -2.85}, "mean_basin_volumes_Å3": {"Sc": 13.6, "Mg": 9.1, "Pd": 36.5}, "electrons_outside_the_atoms_per_formula_unit": 0.86}, "ground_state": {"method": "r²SCAN", "program": "our DFT code", "energy_above_hull_meV_per_atom": 82, "magnetic_order": "none"}, "notes_on_the_results": {"notes": ["The density has maxima away from the nuclei, whose 0.86 electrons per formula unit belong to no atom.", "The basins leave out 8% of the cell, where the density is under 0.001 electrons per bohr³ or belongs to no atom."]}, "run_times": {"this_property": ["Our DFT code, r²SCAN single point with Bader charges (4 atoms, 2,548 k-points): 9 s on 4 vCPUs (AMD EPYC)."]}}